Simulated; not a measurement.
{"formula": "K3Pu3TeS8", "space_group": "R-3m", "property": "band gap", "method": {"name": "HSE06, without phonons or spin–orbit coupling", "program": "dft", "known_error": "We have no test on such magnets, and in our tests on four magnetic dioxides of actinides HSE06 missed the measured gap by 0.3 eV on average."}, "notes": ["The least direct gap is taken within one spin.", "Spin–orbit coupling, which is left out, splits a partly filled f shell, and may change this gap markedly.", "Coordinates of k are in the reciprocal axes of the conventional cell.", "The remaining notes are on the crystal's structure and ground state.", "A partly filled 5f shell has several states in r²SCAN, and a calculation can end in one that is up to 0.1 eV per atom above the lowest, with another gap and another ranking of the magnetic orders.", "r²SCAN puts the filled 5f levels of plutonium too high and the empty ones too low, so the real gap may be much wider than r²SCAN's.", "r²SCAN+rVV10 can choose the wrong magnetic order, or give one to a crystal that really has none."], "caution": "The crystal's structure or ground state is in some doubt; see the notes after the results.", "structure": {"cell": {"a": 8.156, "c": 21.945}, "sites": [["K", "9d", 0.5, 0, 0.5], ["Pu", "9e", 0.5, 0, 0], ["Te", "3a", 0, 0, 0], ["S", "6c", 0, 0, 0.2646], ["S", "18h", 0.1601, 0.8399, 0.0661]], "relaxed_in": "r²SCAN+rVV10", "starting_structure": "a calculated one from the Alexandria database"}, "values": {"band_gap_eV": 2.06, "gap_type": "indirect", "valence_top_at": "zone-boundary point k = (0, 0.5, 1)", "conduction_bottom_at": "zone-boundary point k = (0.5, 0, 0.5)", "least_direct_gap_eV": 2.17, "least_direct_gap_at": "zone-boundary point k = (0.5, 0, 0.5)", "band_gap_with_spin_orbit_eV": null}, "ground_state": {"method": "r²SCAN+rVV10", "program": "dft", "energy_above_hull_meV_per_atom": 43, "band_gap_eV": 0.77, "band_gap_with_spin_orbit_eV": 0.55, "magnetic_order": "ferromagnetic", "kind_of_order_is_decided_in_this_method": false}, "notes_on_the_results": {"notes": ["Both edges belong to the majority spin.", "HSE06 with spin–orbit coupling isn't set up here for magnets. The change that the coupling makes in r²SCAN+rVV10 would leave a gap of 1.84 eV, but what it does to this partly filled shell there needn't hold in HSE06.", "The remaining notes are on the crystal's structure and ground state.", "The ground state's moments on plutonium are the spins alone, without the orbital moments that spin–orbit coupling brings. The real moments on plutonium, and their order, may be quite different, or they may vanish.", "The magnetic order is undecided, since the lowest states are too close to rank with confidence."]}, "run_times": {"this_property": ["HSE06 single point with band energies, 2 runs (15 atoms, 16 k-points, bands at 5 k-points, spin-polarised): 4.2 to 6.1 min each on 16 vCPUs (Intel Xeon).", "PBEsol+U single point, 2 runs (15 atoms, 9 k-points, spin-polarised): 18 to 37 s each on 4 vCPUs (Intel Xeon).", "PBEsol+U search for the lowest filling of the orbitals (15 atoms, 9 k-points, spin-polarised, light settings): 1.7 min on 4 vCPUs (Intel Xeon).", "Together these used 2.9 vCPU-hours."]}}